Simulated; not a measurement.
{"formula": "ZnCoTi(PO4)3", "space_group": "R3c", "property": "altermagnetism and spin splitting", "method": {"name": "r²SCAN+U (U = 2.3 eV on Co and 1.4 eV on Ti)", "program": "dft", "known_error": "Its classing of a given order agreed with a second analysis for all 137 antiferromagnets in our tests, and r²SCAN overstated the largest splitting by 40% in the one metal that we set against photoemission (Yang et al., arXiv:2405.12575)."}, "notes": ["These values belong to the calculated collinear order, which may well not be the real one, and another order would have others.", "In the calculated order, spins are opposed in all of the Co–Co pairs at 5.99 Å and in none at 8.40 Å. The real crystal's pattern can be another.", "The remaining notes are on the crystal's structure and ground state.", "In our tests on oxides, the gap in r²SCAN with a U missed measured ones by 0.5 eV on average, and was about as often too wide as too narrow.", "r²SCAN+U can choose the wrong magnetic order, or give one to a crystal that really has none."], "values": {"is_altermagnet": true, "largest_spin_moment_within_a_sphere_μB": 3.06, "wave_type": "g", "mean_splitting_in_the_top_1_eV_of_filled_states_eV": 0.009, "mean_splitting_in_the_bottom_1_eV_of_empty_states_eV": 0.003, "largest_splitting_in_those_filled_states_eV": 0.083, "is_clearly_below_other_sorts_of_order": null, "best_other_order_less_best_altermagnet_meV_per_magnetic_atom": 9.0}, "structure": {"cell": {"a": 8.543, "c": 20.397}, "sites": [["Zn", "6a", 0, 0, -0.0002], ["Co", "6a", 0, 0, 0.1409], ["Ti", "6a", 0, 0, 0.3528], ["P", "18b", 0.0388, 0.3717, 0.412], ["O", "18b", 0.0035, 0.191, 0.8067], ["O", "18b", 0.0193, 0.1824, 0.4213], ["O", "18b", 0.1414, 0.4642, 0.3505], ["O", "18b", 0.1669, 0.4833, 0.7392]], "relaxed_in": "r²SCAN+U (U = 2.3 eV on Co and 1.4 eV on Ti)", "starting_structure": "a calculated one from the Alexandria database"}, "ground_state": {"method": "r²SCAN+U", "program": "dft", "energy_above_hull_meV_per_atom": 35, "magnetic_order": "antiferromagnetic", "kind_of_order_is_decided_in_this_method": false}, "notes_on_the_results": {"notes": ["It is an altermagnet, of g-wave type. No translation or inversion takes one spin's atoms to the other's, but a glide reflection does. So the two spins' bands are split, with a sign that changes across four surfaces through Γ. Of the orders that were searched, the best that isn't an altermagnet lies 9 meV per Co higher. That compares the best order of each sort on the structure and k-points of the search's rougher runs, and so leaves out what each gains by relaxing. An order that alternates from cell to cell is no altermagnet. For each of the 3 distinct ways to double the cell, the one that is most like this order was also run, with no atom moved from this order's own relaxed structure. The lowest of those, which alternates across the (012) planes, lies 9 meV per Co higher. The energy that is given for the best other order counts the lowest of the doubled cells too.", "The splittings leave out spin–orbit coupling, and are between each band and the same band of the other spin at its k-point. A mean splitting is over a mesh of 251 k-points that is skewed to keep off the planes where symmetry allows no splitting. The largest splitting found in the top 1 eV of the filled states is 0.083 eV, between −1.04 and −0.96 eV from the valence top, at a point near k = (0.14, 0.51, 0.36). Bands are paired in order of energy, which understates a splitting where they cross. Here k is in the reciprocal axes of the conventional cell."]}, "run_times": {"this_property": ["r²SCAN+U single point with band energies (36 atoms, 98 k-points, bands at 125 k-points, spin-polarised): 2.5 min on 16 vCPUs (AMD EPYC).", "r²SCAN+U single point, 4 runs (spin-polarised): from 26 s (36 atoms, 4×4×4 k-mesh) to 1.8 min (72 atoms, 32 k-points) on 16 vCPUs (AMD EPYC), summing to 4.5 min.", "Together these used 1.8 vCPU-hours."]}}